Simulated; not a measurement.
{"series": "F in place of Te at the dislocations of CdTe", "what_changes": "the dislocation", "about": "These values are gathered from the members' own records, and the series may have further members that aren't given here. A pair of members is compared in the methods that have both. The methods disagree on it if two put it in opposite orders, each by more than any stated margin, and it's otherwise too close to tell if one is within that margin. Signs are counted likewise. A percentage is null where the mean size is within the margin. Agreement between methods doesn't show that they're right.", "quantities": [{"quantity": "the binding energy at the best place found, with the Fermi level at mid-gap unless a note says otherwise, in eV (positive for attraction)", "methods_and_checks": ["Plane-wave PAW DFT, on periodic arrays of dislocations 1 to 4 nm apart. r²SCAN relaxed the structures, and the other methods are single points. This kind of calculation missed its small check against measurements. In Si, r²SCAN binds neutral O 44% and neutral B 90% more strongly than measured, and neutral Au 53% more weakly, though measurements average over sites. A weaker check of sites, mostly against images of nitride alloys, passed with 9 of 10: in eight cases in GaN, AlN and diamond (four from one experiment) r²SCAN puts the solute on the observed side of the core, as its size alone would, and in GaN it picks the dislocation that gathers more Al, but not the one that gathers more Mg. Binding energies in other hosts, and the charge levels, are unchecked."], "members": [{"member": "30° Shockley partial (Cd core)", "note": "Its charge is +1 at the core and +1 in the perfect crystal. Its record lists doubts.", "r²SCAN": 0.01, "HSE06": 0.0, "dielectric-dependent r²SCAN hybrid": 0.01}, {"member": "30° Shockley partial (Te core)", "note": "Its charge is +1 at the core and +1 in the perfect crystal. Its Fermi level is 57% of the way up the gap. Its record lists doubts.", "r²SCAN": 1.29, "HSE06": 1.3, "dielectric-dependent r²SCAN hybrid": 1.34}, {"member": "Frank partial of interstitial type (Cd core)", "note": "Its charge is +1 at the core and +1 in the perfect crystal. Its Fermi level is 65% of the way up the gap. Its record lists doubts.", "r²SCAN": 0.98, "HSE06": 0.85, "dielectric-dependent r²SCAN hybrid": 0.9}, {"member": "Frank partial of interstitial type (Te core)", "note": "Its charge is −1 at the core and +1 in the perfect crystal. Its record lists doubts.", "r²SCAN": 1.5, "HSE06": 1.17, "dielectric-dependent r²SCAN hybrid": 1.44}, {"member": "perfect screw dislocation (shuffle set)", "note": "Its charge is +1 at the core and +1 in the perfect crystal.", "r²SCAN": 0.87, "HSE06": 0.82, "dielectric-dependent r²SCAN hybrid": 0.88}], "agreement": {"margin": 0.03, "all methods": {"on_each_member's_sign": {"agree": 4, "disagree": 0, "too_close_to_tell": 1}, "on_each_pair's_order": {"agree": 8, "disagree": 1, "too_close_to_tell": 1}}, "HSE06 against r²SCAN": {"on_each_member's_sign": {"agree": 4, "disagree": 0, "too_close_to_tell": 1}, "on_each_pair's_order": {"agree": 8, "disagree": 1, "too_close_to_tell": 1}, "mean_difference": -0.102, "mean_absolute_difference_as_percent_of_the_mean_size": 11.4, "mean_absolute_difference_in_changes_between_members_as_percent_of_their_mean_size": 23.5}, "dielectric-dependent r²SCAN hybrid against r²SCAN": {"on_each_member's_sign": {"agree": 4, "disagree": 0, "too_close_to_tell": 1}, "on_each_pair's_order": {"agree": 9, "disagree": 0, "too_close_to_tell": 1}, "mean_difference": -0.016, "mean_absolute_difference_as_percent_of_the_mean_size": 4.3, "mean_absolute_difference_in_changes_between_members_as_percent_of_their_mean_size": 9.7}}}]}